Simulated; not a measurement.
{"formula": "SrZn2O3", "space_group": "Immm", "property": "shifts of the vibrations at Γ with pressure", "method": {"name": "harmonic modes at Γ, from force constants by perturbation theory in r²SCAN, in cells with 2% less and more volume, with the shape and atoms relaxed", "program": "The DFT code, with our own scripts for the modes and their slopes", "known_error": "In our tests on 14 insulators without moments, half of 62 measured slopes, all under 10 cm⁻¹ per GPa, were met within 0.4, and nine in ten within 1.1."}, "notes": ["A Grüneisen parameter is −d ln ν/d ln V, and a slope is that times the frequency over the bulk modulus, both at zero pressure and 0 K.", "In our tests, two codes' Grüneisen parameters differed by up to 0.15 for lines above 170 cm⁻¹, and mostly by up to 0.4 for those from 90 to 150, and none under 90 was compared. For a line near 90 cm⁻¹ that pressure softens fast, they were −5.9 and −4.4.", "Polar modes are taken at their transverse frequencies.", "The remaining notes are on the crystal's structure and ground state.", "The gap of an oxide of Zn, Cd, In or tetravalent Sn in r²SCAN is often half the real one."], "structure": {"cell": {"a": 3.322, "b": 4.261, "c": 10.433}, "sites": [["Sr", "2a", 0, 0, 0], ["Zn", "4i", 0, 0, 0.3119], ["O", "2c", 0.5, 0.5, 0], ["O", "4j", 0.5, 0, 0.1986]], "relaxed_in": "r²SCAN", "starting_structure": "a calculated one from the Open Quantum Materials Database"}, "values": {"highest_mode_slope_cm-1_per_GPa": 6.2, "highest_mode_gruneisen_parameter": 1.41, "least_gruneisen_parameter_of_modes_from_50_cm-1": 0.3, "modes": [{"frequency_cm-1": 96, "symmetry": "B3u", "allowed_in": "infrared", "gruneisen_parameter": 0.8, "slope_cm-1_per_GPa": 0.6, "kinetic_energy_and_motion": "Sr 45%, Zn 32%, O 23%"}, {"frequency_cm-1": 124, "symmetry": "B2u", "allowed_in": "infrared", "gruneisen_parameter": 3.4, "slope_cm-1_per_GPa": 3.2, "kinetic_energy_and_motion": "Sr 67%, Zn 20%"}, {"frequency_cm-1": 124, "symmetry": "B3u", "allowed_in": "infrared", "gruneisen_parameter": 3.3, "slope_cm-1_per_GPa": 3.1, "kinetic_energy_and_motion": "O 77%, Sr 22%"}, {"frequency_cm-1": 156, "symmetry": "B2g", "allowed_in": "Raman", "gruneisen_parameter": 0.3, "slope_cm-1_per_GPa": 0.3, "kinetic_energy_and_motion": "Zn 96%"}, {"frequency_cm-1": 171, "symmetry": "B1u", "allowed_in": "infrared", "gruneisen_parameter": 2.58, "slope_cm-1_per_GPa": 3.4, "kinetic_energy_and_motion": "Sr 66%, Zn 20%"}, {"frequency_cm-1": 184, "symmetry": "B3g", "allowed_in": "Raman", "gruneisen_parameter": 1.49, "slope_cm-1_per_GPa": 2.1, "kinetic_energy_and_motion": "Zn 99%"}, {"frequency_cm-1": 188, "symmetry": "B2u", "allowed_in": "infrared", "gruneisen_parameter": 3.61, "slope_cm-1_per_GPa": 5.2, "kinetic_energy_and_motion": "O 71%, Zn 28%"}, {"frequency_cm-1": 252, "symmetry": "Ag", "allowed_in": "Raman", "gruneisen_parameter": 1.08, "slope_cm-1_per_GPa": 2.1, "kinetic_energy_and_motion": "Zn 98%"}, {"frequency_cm-1": 316, "symmetry": "B3u", "allowed_in": "infrared", "gruneisen_parameter": 1.94, "slope_cm-1_per_GPa": 4.7, "kinetic_energy_and_motion": "O 82%, Zn 18%; stretches Zn–O"}, {"frequency_cm-1": 325, "symmetry": "B2u", "allowed_in": "infrared", "gruneisen_parameter": 2.37, "slope_cm-1_per_GPa": 5.8, "kinetic_energy_and_motion": "O 97%; stretches Zn–O"}, {"frequency_cm-1": 348, "symmetry": "B1u", "allowed_in": "infrared", "gruneisen_parameter": 1.67, "slope_cm-1_per_GPa": 4.4, "kinetic_energy_and_motion": "O 71%, Zn 28%; stretches Zn–O"}, {"frequency_cm-1": 383, "symmetry": "Ag", "allowed_in": "Raman", "gruneisen_parameter": 1.85, "slope_cm-1_per_GPa": 5.4, "kinetic_energy_and_motion": "O 98%"}, {"frequency_cm-1": 420, "symmetry": "B2g", "allowed_in": "Raman", "gruneisen_parameter": 1.44, "slope_cm-1_per_GPa": 4.6, "kinetic_energy_and_motion": "O 96%; stretches Zn–O"}, {"frequency_cm-1": 473, "symmetry": "B3g", "allowed_in": "Raman", "gruneisen_parameter": 1.48, "slope_cm-1_per_GPa": 5.3, "kinetic_energy_and_motion": "O 99%; stretches Zn–O"}, {"frequency_cm-1": 585, "symmetry": "B1u", "allowed_in": "infrared", "gruneisen_parameter": 1.41, "slope_cm-1_per_GPa": 6.2, "kinetic_energy_and_motion": "O 97%; stretches Zn–O"}], "bulk_modulus_GPa": 132, "percent_change_of_axes_for_1_percent_of_volume": {"a": 0.45, "b": 0.32, "c": 0.22}}, "ground_state": {"method": "r²SCAN", "program": "dft", "energy_above_hull_meV_per_atom": 33, "magnetic_order": "none"}, "notes_on_the_results": {"notes": ["A separate calculation of its harmonic spectrum, by frozen waves, found no imaginary mode at its own wavevectors."]}, "run_times": {"this_property": ["r²SCAN relaxation in a fixed cell, 6 runs (6 atoms, 540 k-points): from 6 s (1 step) to 12 s (4 steps) on 4 vCPUs (AMD EPYC), summing to 51 s.", "r²SCAN DFPT Γ-point phonons with their ground state, 3 runs (6 atoms, 200 k-points): 10 to 11 s each on 16 vCPUs (AMD EPYC), summing to 32 s.", "Together these used 12 vCPU-minutes."]}}